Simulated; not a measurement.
{"film": "amorphous In–Ga–Zn oxide (In:Ga:Zn = 2:1:1)", "defect": "one added H", "method": "Plane-wave PAW DFT in VASP 6.6.1, with the potentials In_d, Ga_d_GW, Zn, O and H, at 450 eV, in a periodic amorphous cell of about 72 metal atoms, made self-consistent at the one k-point (¼, ¼, ¼). Each run begins with a rough one in PBEsol, which in a charged cell gives a BRMIX warning, as it starts from neutral atoms. Every run is a single point at a structure that r²SCAN relaxed in our DFT code, in a cell that a learned potential had quenched. A defect's structure is a minimum from a search about one site. It needn't be the lowest there, nor its charge the stable one. The cell has one defect for about 100 O, and a uniform background cancels any charge. Its O are matched to the perfect film's by the least movement, which also names any vacant site, and a distance from the defect is from the nearest of that site and its H. r²SCAN and LAK are meta-GGAs, and HSE06 is a screened hybrid. A shift is a core electron's binding energy, as XPS sees it, less its element's mean in the perfect cell. An initial-state shift has no hole, and is that of the depth of r²SCAN's 1s level, for the metals too. A shift with the hole comes from the cost in total energy of taking an electron from one atom's O 1s, In 3d, Ga 2p or Zn 2p shell and out of the cell, while the valence electrons relax, without spin, and the atoms and the other core electrons are held. That cost less the 1s level's depth is set against its mean over eight O, or two atoms of that metal, drawn at random from the perfect cell, and the difference is added to the initial-state shift. A defect's cell is aligned with the perfect one on the levels of the half of the atoms that lie furthest from the defect. The atoms described are any hydroxyl's O, the nearest metal to any H on metal and, where electrons are trapped, the nearby metal or pair of metals whose spheres gain most s electrons in r²SCAN. Beside an H, those must also match the metals that hold the electrons in our DFT code. If that leaves no O or no metal, the most changed one is added, which is that within 4 Å whose 1s level the defect moves most, up or down. In, Ga and Zn count as bonded to O within 2.65, 2.35 and 2.5 Å, and to H within 2.45, 2.2 and 2.25, and H to O within 1.3.", "film's_making": "The film is modelled by 8 cubic, periodic and stoichiometric cells of 171 atoms, with no surface and no hydrogen of their own. A learned potential cooled each from a melt, at 10 K/ps from 1,900 to 700 K, at no pressure. r²SCAN relaxed the cells to zero pressure, though a cube keeps a shear stress of about 1 GPa, and aged them: it put a vacancy (neutral, and +2) or a proton at each O, or a hydride beside each metal atom, relaxed, undid that and relaxed again, and kept any form that was over 0.04 eV lower with no O–O or metal–metal bond. A wider search can still find lower ones. A sputtered or ALD film isn't made so, and its structure may differ.", "known_errors": "An initial-state shift can have the wrong sign beside a defect: in our first 450 or so defects, r²SCAN's hole added 0.4 to 1.0 eV at a hydroxyl, and took 0.3 to 1.0 eV from a metal with trapped electrons, 0.2 ± 0.1 from a hydride's metal and 0.1 ± 0.2 from an O beside a vacancy. Beside a charged defect that was alone, with no free carriers, the shifts would be roughly 0.2 eV higher for each positive charge and lower for each negative one, which can be 100% of them, and that isn't added. The few drawn atoms leave the zero of the shifts with a hole unsure by about 0.04 eV, or 8% of a shift of 0.5 eV. In five defects' cells, a cutoff of 600 eV or four k-points moved r²SCAN's shifts by at most 0.01 eV, or 2% of their mean size. Between gases, such shifts were within about 5% of those of PySCF with all electrons, though each metal had only two or three gases. No larger cell was tried, and no second code has repeated a film.", "lab_check": "Against hydroxyls' measured O 1s shifts in eight crystalline hydroxides and oxyhydroxides, r²SCAN's were 14% (0.16 eV) off on average, mostly too small, which passes our bar of 25%. LAK's and HSE06's were 12% off. In amorphous InGaZnO₄, ZnGa₂O₄ and ZnAl₂O₄, seven separations of O 1s from a metal's line, less the same in that metal's own oxide, were 92% (0.23 eV) off in r²SCAN, which misses that bar, though the sources themselves scatter by 0.1 to 0.3 eV. The shifts of metal–metal bonds in GaSe and InSe had the right sign and were 33% too small, but are too few for a test. No shift at a vacancy or a hydride was checked.", "series": "XPS shifts: added H atoms in amorphous In–Ga–Zn oxide (In:Ga:Zn = 2:1:1)", "cell": {"name": "cell 4, site 79", "atoms_with_no_defect": "In36 Ga18 Zn18 O99", "side_Å": 13.0, "film's_density_g/cm³": 6.1}, "charge": "−1", "hydrogen_is": "H on metal", "atoms_within_4_Å_of_the_defect_or_described_below,_by_their_numbers_in_this_cell,_xyz_in_Å": "H 171: 0.00 0.00 0.00; Ga 49: -0.70 -1.37 -0.30; Zn 54: 0.48 1.78 -1.54; O 152: 0.55 -0.66 2.45; In 31: 2.30 -0.16 1.41; O 101: -0.21 -1.79 -2.04; O 96: 0.52 2.88 0.00; O 142: -2.64 -1.24 -0.41; O 168: 1.87 0.71 -2.32; O 106: -2.75 1.37 -0.31; O 77: -0.85 1.00 -2.82; O 83: -0.90 -2.95 0.60; O 111: 2.20 -2.23 0.85; In 1: -1.58 2.79 0.55; In 7: -2.60 0.14 -2.10; In 14: 0.05 1.22 3.39; O 165: 1.94 1.84 2.44; In 16: 0.81 -0.64 -3.49; In 34: 0.57 -3.00 2.05; O 81: 3.77 0.63 0.19; Zn 55: -3.77 0.19 0.81; O 75: -1.31 2.57 2.59", "about_this_form": ["This form came from a search for H on metal, which usually isn't the lowest at this charge: in r²SCAN a hydroxyl beside a metal–metal bond is often lower."], "atoms": [{"line": "O 1s of atom 152", "is": "the most changed O within 4 Å", "neighbours_(and_how_many_O_each_metal_has)": "In at 2.09 Å (5 O), In at 2.16 Å (6 O), Zn at 2.33 Å (5 O), In at 2.38 Å (6 O)", "from_the_defect_Å": 2.59, "in_the_perfect_film": "Ga at 1.86 Å (4 O), In at 2.15 Å (5 O), In at 2.40 Å (6 O)", "moved_from_there_Å": 1.25, "initial-state_shift_in_r²SCAN_eV": -0.72, "of_which_the_change_from_the_perfect_film_eV": -1.02, "shift_with_the_hole_eV": {"r²SCAN": -0.96, "LAK": -0.98, "HSE06": -0.96}}, {"line": "Ga 2p of atom 49", "is": "the nearest metal to an H on metal", "neighbours": "O at 1.83, 1.86 and 1.95 Å; H at 1.57 Å; nearest metal In at 3.02 Å", "from_the_defect_Å": 1.57, "in_the_perfect_film": "O at 1.85, 1.86, 1.89 and 1.93 Å; nearest metal In at 3.06 Å", "moved_from_there_Å": 0.43, "initial-state_shift_in_r²SCAN_eV": 0.06, "of_which_the_change_from_the_perfect_film_eV": -0.1, "shift_with_the_hole_eV": {"r²SCAN": -0.1, "LAK": -0.12, "HSE06": -0.12}}], "other_atoms_within_4_Å": {"columns": "the atom (and its neighbours), its distance from the defect in Å, its initial-state shift in r²SCAN, and the change in that from the perfect film, in eV", "rows": ["Zn 54 (4 O) 2.40 0.01 0.02", "In 31 (5 O) 2.70 -0.23 -0.33", "O 101 (In2Ga) 2.72 -0.21 -0.35", "O 96 (In2Zn2, was In2Zn) 2.93 -0.07 0.09", "O 142 (In2GaZn) 2.95 0.10 -0.11", "O 168 (In2Zn2) 3.06 -0.19 -0.24", "O 106 (In2Zn) 3.09 -0.62 -0.07", "O 77 (In2Zn2) 3.11 -0.10 0.03", "O 83 (In2Ga) 3.15 -0.27 -0.09", "O 111 (In2Ga) 3.24 -0.27 -0.33", "In 1 (5 O) 3.26 -0.30 0.06", "In 7 (5 O) 3.34 -0.12 -0.06", "In 14 (6 O) 3.60 -0.26 -0.38", "O 165 (In3Zn) 3.62 -0.18 -0.20", "In 16 (6 O, was 5 O) 3.64 -0.20 -0.33", "In 34 (6 O, was 5 O) 3.68 -0.27 -0.48", "O 81 (In3) 3.82 0.29 -0.07", "Zn 55 (4 O) 3.86 -0.10 0.13", "O 75 (In3) 3.87 -0.47 -0.03"]}, "initial-state_shifts_in_r²SCAN_of_the_cell's_99_O": {"mean_change_from_the_perfect_film_of_the_12_within_4_Å_eV": -0.2, "greatest_eV": {"here": 0.81, "at_the_same_sites_in_the_perfect_film": 0.83}, "number_over_+0.8_eV": {"here": 1, "at_the_same_sites_in_the_perfect_film": 1}}, "rough_addition_to_the_shifts_beside_the_defect_if_it_were_alone,_with_no_background_or_free_carriers,_as_a_point_charge_in_the_film's_calculated_static_permittivity_eV": -0.19, "mean_seconds_for_one_hole_on_16_vCPUs,_with_the_last_two_starting_from_r²SCAN's_orbitals": {"the start in PBEsol": 245, "r²SCAN": 376, "LAK": 446, "HSE06": 2763}, "run_times": ["r²SCAN ground state, with core levels and field gradients, in VASP, 2 runs (171 to 172 atoms): 579 to 772 s each on 16 vCPUs (AMD EPYC).", "single points with a core hole in r²SCAN, then LAK, then HSE06, in VASP, 2 runs (172 atoms): 2,954 to 4,709 s each on 16 vCPUs (Intel Xeon).", "LAK ground state, with core levels and field gradients, in VASP (172 atoms): 747 s on 16 vCPUs (Intel Xeon).", "HSE06 ground state, with core levels and field gradients, in VASP (172 atoms): 2,839 s on 16 vCPUs (Intel Xeon)."]}